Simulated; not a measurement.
{"material": "amorphous La₃₁Zr₃₁Y₂₀Ta₁₈ oxide", "nominal_atomic_percent": {"La": 10.93, "O": 64.73, "Ta": 6.35, "Y": 7.05, "Zr": 10.93}, "how_its_cells_were_made": "The learned potential PET-MAD-S 1.6 cooled 6 melts of about 99 atoms (starting temperature 4000 to 4300 K) at 87 to 260 K/ps, with its pressure corrected to DFT's, to 45% of their starting temperature, and then to 300 K in a few ps. VASP, in r²SCAN+rVV10 without spin, then relaxed each glass's atoms and volume at 0 K. Springs kept the hot anions from pairing. So fast a quench leaves more disorder than a real glass has, and the composition may really crystallise or unmix.", "cell": "Number 6 of 6. One cell's values scatter about the glass's.", "atoms_in_the_cell": {"La": 11, "O": 62, "Ta": 6, "Y": 7, "Zr": 10}, "structure": {"method": "A learned potential's quench, last relaxed in r²SCAN+rVV10 by our DFT code.", "cubic_cell_side_angstrom": 11.074, "positions_angstrom": {"La": [[0.08, 5.68, 7.6], [8.48, 8.94, 2.22], [2.29, 0.13, 8.2], [8.05, 6.69, 9.21], [7.73, 3.04, 10.05], [7.1, 10.32, 8.98], [9.99, 1.63, 7.69], [3.47, 0.13, 4.65], [4.99, 3.43, 3.48], [1.34, 3.26, 10.28], [9.57, 2.93, 3.07]], "O": [[3.39, 2.12, 9.18], [7.22, 2.49, 3.45], [9.27, 9.3, 4.62], [8.6, 1.83, 1.09], [0.28, 2.29, 1.19], [8.72, 0.71, 9.57], [8.27, 6.9, 4.07], [4.0, 5.41, 10.89], [0.49, 3.25, 6.96], [4.43, 9.33, 4.16], [6.92, 10.46, 1.09], [0.48, 0.33, 9.69], [6.12, 5.37, 2.57], [2.63, 10.79, 2.21], [0.14, 10.73, 6.7], [2.39, 9.27, 9.69], [2.75, 9.73, 6.48], [2.27, 7.18, 5.73], [6.14, 8.21, 10.06], [6.48, 4.93, 5.11], [2.83, 2.03, 0.77], [2.09, 4.97, 8.64], [3.3, 4.29, 5.23], [8.7, 8.74, 8.12], [3.28, 5.06, 2.59], [5.98, 2.36, 0.79], [6.27, 7.97, 2.52], [10.24, 2.74, 9.89], [9.9, 5.04, 2.33], [5.34, 1.54, 5.37], [1.08, 9.67, 4.29], [7.47, 10.57, 6.5], [5.24, 0.69, 2.73], [9.31, 4.52, 5.16], [4.1, 7.35, 8.41], [10.47, 7.27, 5.79], [8.01, 6.38, 6.86], [10.49, 7.6, 2.55], [1.04, 5.12, 0.61], [1.0, 7.69, 0.47], [9.28, 1.63, 5.38], [4.74, 9.96, 8.3], [0.55, 1.93, 3.96], [10.33, 6.53, 9.79], [6.8, 5.11, 10.33], [4.52, 10.56, 10.87], [0.01, 0.07, 2.18], [6.44, 8.0, 5.54], [8.43, 7.01, 0.67], [5.98, 1.55, 9.21], [0.89, 5.05, 4.53], [3.98, 7.96, 0.62], [9.9, 9.77, 0.26], [2.16, 7.27, 2.91], [4.49, 6.59, 4.57], [8.81, 4.34, 8.12], [7.27, 2.66, 6.74], [2.8, 1.72, 6.42], [5.28, 4.43, 7.84], [2.87, 2.23, 3.5], [8.11, 0.16, 3.38], [0.74, 7.93, 7.94]], "Ta": [[6.97, 1.05, 2.01], [6.36, 6.63, 4.01], [4.22, 8.84, 9.76], [7.89, 4.51, 6.38], [1.67, 1.41, 2.21], [2.68, 5.94, 4.27]], "Y": [[1.09, 9.14, 2.2], [4.82, 9.64, 2.0], [10.44, 11.07, 4.47], [4.31, 8.23, 6.16], [4.94, 2.4, 7.38], [0.17, 8.81, 9.78], [6.03, 6.5, 0.7]], "Zr": [[4.54, 1.47, 10.74], [0.92, 8.79, 6.14], [10.19, 6.21, 4.05], [3.97, 5.42, 8.89], [1.69, 3.05, 5.37], [10.39, 6.37, 0.8], [2.6, 6.29, 1.08], [10.15, 0.73, 0.05], [7.32, 1.05, 5.25], [8.34, 8.41, 6.11]]}}, "density": {"method": "The volume that VASP's r²SCAN+rVV10 gave after the learned potential's quench.", "known_error": "It was 4% from the measured density (root mean square) in 45 oxide glasses and dense films.", "g_per_cm3": 6.28}, "thermal_conductivity": {"method": "Calculated by the harmonic theory of Allen and Feldman, in r²SCAN+rVV10 without spin, by our plane-wave PAW DFT code. That relaxed the cell's atoms again at its volume, to 0.003 eV/Å, and found its force constants by perturbation theory, at 500 eV and Γ. They were interpolated to 4×4×4 wavevectors, with the long-ranged forces of the Born charges. A mode's diffusivity sums its couplings to the others by the heat flux, and we gave that sum's delta function a Gaussian's standard deviation of 1 meV, which is four spacings of the lower half of the modes. The modes have Bose–Einstein statistics, and the structure is frozen at every temperature. Anharmonicity, the long free paths of sound waves, any electrons' heat and a film's interfaces are left out.", "known_error": "It usually reads low, and it failed its check on films. For about 55 bulk oxide glasses at room temperature, it gave a median 0.8 of the measured value, and 0.65 to 1.1 for eight in ten. About a quarter of those were measured as diffusivities, which we multiplied by our own heat capacities. For 19 oxide and nitride films the median was 0.8 too, but that range was 0.5 to 1.6, and it predicted the changes between one laboratory's films no better than assuming none. In–Zn and In–Ga–Zn oxides read 0.45 to 0.75, and no oxide of Hf or Zr could be checked. Other temperatures are nearly unchecked, and the cold values can be much lower still, as Si₃N₄'s was at 100 K.", "at_300_k_w_per_m_k": 0.826, "along_x_y_and_z_at_300_k_w_per_m_k": [0.853, 0.814, 0.81], "by_temperature_w_per_m_k": {"100 K": 0.435, "150 K": 0.59, "200 K": 0.699, "250 K": 0.774, "300 K": 0.826, "400 K": 0.889, "500 K": 0.923, "600 K": 0.943}}, "dielectric_response": {"method": "Perturbation theory in r²SCAN+rVV10 by our DFT code, on a shifted 2×2×2 mesh, with the ions' part from the harmonic modes at Γ. One soft mode can dominate that part in a cell.", "known_error": "These weren't themselves checked against measurements. In 356 oxide cells both constants were a median 2% above those of a method in VASP, whose static constant erred by about 25% against measured oxides. That one was 1.6 to 1.8 times too high for five of nine films with much La or Zr, and only 0.4 to 0.6 of the four highest measured constants, those of Nb₂O₅, SrTa₂O₆, LaLuO₃ and a bismuth borate.", "electronic_dielectric_constant": 4.36, "static_dielectric_constant": 24.0, "mean_born_charges_e": {"La": 4.25, "O": -2.57, "Ta": 5.97, "Y": 3.91, "Zr": 4.95}}, "notes_on_the_results": {"remarks": ["2 of the 6 melts showed Bragg peaks at first, and ended amorphous only when cooled again, faster."]}, "run_times": ["r²SCAN+rVV10 relaxation, perturbation theory with a field and Allen–Feldman sums in our DFT code (96 atoms): 618 s on 16 vCPUs (AMD EPYC)."]}